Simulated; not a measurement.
{"formula": "YCu3V4O12", "space_group": "C2/m", "property": "plasma frequency and Fermi velocity", "method": {"name": "r²SCAN+U (U = 1 eV on V)", "program": "The DFT code and BoltzTraP2 26.3.1", "known_error": "In our tests on 28 metals, its plasma frequencies missed the measured ones by 13% in the median and were mostly too high, most of all in the magnets Fe and FeSn, at 1.7 and 2.6 times the measured."}, "notes": ["BoltzTraP2 interpolated the bands from 779 irreducible k-points. The sums over the Fermi surface are at 300 K, without spin–orbit coupling. The plasma frequency is Drude's, unscreened. All electrons are taken to have one mean free path λ, which isn't calculated. Correlations that make electrons heavier are left out.", "These figures depend on the U, and this method can leave a real Mott insulator metallic.", "These are the figures of the magnetic order that is given, and can change much with that order.", "The remaining notes are on the crystal's structure and ground state.", "The crystal's structure is within 0.1 Å of space group Im-3.", "r²SCAN binds monovalent Cu in oxides too weakly against divalent Cu and the metal, by about 0.1 eV for each Cu atom in our test against measurement. So it makes Cu₂O unstable against CuO and Cu, though the real one is stable.", "r²SCAN+U can choose the wrong magnetic order, or give one to a crystal that really has none.", "With a U, an order of the d orbitals can distort a crystal far more than it really does."], "caution": "The crystal's structure or ground state is in some doubt; see the notes after the results.", "structure": {"cell": {"a": 10.331, "b": 7.304, "c": 7.287, "beta": 134.69}, "sites": [["Y", "2a", 0, 0, 0], ["Cu", "2b", 0, 0.5, 0], ["Cu", "2c", 0, 0, 0.5], ["Cu", "2d", 0, 0.5, 0.5], ["V", "4e", 0.25, 0.25, 0], ["V", "4f", 0.25, 0.25, 0.5], ["O", "4i", 0.298, 0, 0.4789], ["O", "4i", 0.2995, 0, 0.1247], ["O", "8j", 0.0021, 0.1777, 0.2999], ["O", "8j", 0.178, 0.2964, 0.1725]], "relaxed_in": "r²SCAN+U (U = 1 eV on V)", "starting_structure": "a calculated one from the Materials Cloud three-dimensional crystals database, as copied in the data set Massive Atomic Diversity"}, "values": {"plasma_frequency_eV": 1.43, "rms_fermi_velocity_1e5_m_per_s": 2.49, "resistivity_times_mean_free_path_1e-16_ohm_m2": 63.3, "lowest_plasma_frequency_eV": 0.62, "highest_plasma_frequency_eV": 2.16, "resistivity_times_mean_free_path_along_best_axis_1e-16_ohm_m2": 28.5, "resistivity_times_mean_free_path_along_worst_axis_1e-16_ohm_m2": 282, "spin_polarisation_of_current_percent": 100}, "ground_state": {"method": "r²SCAN+U", "program": "dft", "energy_above_hull_meV_per_atom": 41, "magnetic_order": "ferrimagnetic"}, "notes_on_the_results": {"notes": ["The plasma frequency is 2.16 eV along b, 1.03 at 7° from a and 0.62 at 7° from the normal to the ab plane, with a root mean square of 1.43.", "The resistivity times λ is 28.5 × 10⁻¹⁶ Ω m² along b, 114 at 2° from a and 282 at 2° from the normal to the ab plane, with a harmonic mean of 63.3.", "The mean plasma frequency is 1.43 eV for the majority spin and 0.00 eV for the minority spin, which add in squares. In these sums the two spins have 0.12 and 0.00 states per eV and atom. With one relaxation time, the current's spin polarisation is 100%, in favour of the majority spin.", "The remaining notes are on the crystal's structure and ground state.", "The crystal's relaxation began in space group Im-3 with 20 atoms in the primitive cell, and didn't keep that symmetry.", "The crystal comes out as a metal with its U, which suits insulators: a U favours moments, and an order of charges or orbitals that would open a gap can be missed."]}, "run_times": {"this_property": ["r²SCAN+U single point with band energies, 6 runs (20 atoms, 500 k-points, spin-polarised): from 48 s (bands at 129 k-points) to 83 s (bands at 336 k-points) on 16 vCPUs (AMD EPYC), summing to 6.7 min.", "BoltzTraP2, band interpolation and Boltzmann transport, 3 runs (20 atoms): from 4 s (5 bands, 129 irreducible k-points) to 5 s (5 bands, 779 irreducible k-points) on 4 vCPUs (AMD EPYC), summing to 13 s.", "Together these used 1.8 vCPU-hours."]}}